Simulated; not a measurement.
{"material": "amorphous Hf₄₂Al₃₄Ta₂₄ oxide", "family": "optical oxide films and glasses", "design": {"base": "Hf", "second": "Ta", "second_percent": 24, "third": "Al", "third_percent": 34, "fourth": null, "fourth_percent": 0}, "nominal_atomic_percent": {"Al": 11.53, "Hf": 14.24, "O": 66.1, "Ta": 8.14}, "method": "One cell of this glass, which learned potentials quenched from the melt and DFT then relaxed. One cell's values scatter about the glass's. Springs kept the hot anions from pairing. So fast a quench leaves more disorder than a real glass has, and the composition may really crystallise or unmix. VASP then calculated the cells in r²SCAN+rVV10 at one k-point, without spin. A cell counts as relaxed if no force is over 0.15 eV/Å. A learned potential proposes how the ions follow a strain or a field, and directions in which it slides are pinned. That can leave one cell's modulus a fifth too high. The moduli are Voigt's averages, an upper bound. Neighbours are counted within 1.32 times the cation's usual distance to its three nearest anions, and their means are over the cations. The mean bond length averages each kind of bond's median. The formation energy is from the elements' crystals and molecules, whose runs had their own cutoff and k-meshes, with no correction. The electrons' responses are plain r²SCAN's. The spectrum is of independent electrons on a finer mesh, with the empty bands raised by HSE06's shift. Tauc's line is fitted where α is 30,000 to 200,000 per cm, and no gap is given where it ends well below the cells' lowest transitions. The index is at 633 nm, from ε∞ in a finite field, with that spectrum's dispersion.", "check_against_measurements": {"summary": "Against measurements on dense films and bulk glasses of oxides and oxynitrides, this method's mean error, and its root-mean-square error in a change, were: density 1% low and 5% (45 cases); Young's modulus 18% low and 21% (29 cases); index 1% high and 3% (34 cases); dielectric constant κ 3% low and 37% (76 cases); Tauc gap 13% low and 23% (31 cases, and 1 with no value). Over amorphous materials of all sorts, they were 1% high and 2% for 50 bond lengths, and 1% high and 13% for 53 coordination numbers. No formation energy or thermal conductivity was compared.", "properties": {"density": {"bar": "met", "least_change_taken_as_resolved": "12%"}, "Young's modulus": {"bar": "missed, with an error in a change of 21% (23% among films), against a bar of 11% and 64% for predicting no change", "least_change_taken_as_resolved": "26%"}, "refractive index": {"bar": "missed, with an error in a change of 4.1% among films, against a bar of 3.5% and 19% for predicting no change", "least_change_taken_as_resolved": "7%"}, "dielectric constant κ": {"bar": "missed, with an error in a change of 37% (45% among films), against a bar of 15% and 90% for predicting no change", "least_change_taken_as_resolved": "57%"}, "Tauc gap": {"bar": "missed, with an error in a change of 23%, against a bar of 9% and 39% for predicting no change", "least_change_taken_as_resolved": "26%"}, "mean bond length": {"bar": "missed, with an error in a change of 2.7% among films, against a bar of 2% and 22% for predicting no change", "least_change_taken_as_resolved": "4%"}, "mean coordination number": {"bar": "missed, with an error in a change of 13% (15% among films), against a bar of 10% and 69% for predicting no change", "least_change_taken_as_resolved": "17%"}}}, "atoms_in_the_cell": {"Al": 11, "Hf": 14, "O": 67, "Ta": 9}, "density_g_per_cm3": 7.489, "mean_coordination": 5.765, "mean_bond_length_angstrom": 1.985, "formation_energy_ev_per_atom": -3.379, "static_dielectric_constant": 16.469, "refractive_index": 2.004, "tauc_gap_ev": 5.005, "electronic_dielectric_constant": 3.897, "hse06_gap_between_levels_at_gamma_ev": 4.483, "failures": ["It gave no elastic constants. They came out unstable, which this method's noise can cause."], "structure_from_the_learned_potential": {"cubic_cell_side_angstrom": 10.726, "positions_angstrom": {"Al": [[6.575, 8.126, 9.685], [5.553, 1.035, 5.566], [0.406, 6.172, 6.534], [4.287, 2.607, 7.66], [4.984, 2.475, 2.576], [10.29, 7.437, 9.064], [5.085, 10.596, 8.717], [2.681, 10.288, 5.584], [4.135, 3.905, 10.133], [7.847, 2.076, 3.233], [8.199, 6.498, 7.53]], "Hf": [[9.897, 6.288, 1.605], [7.451, 0.15, 0.225], [3.435, 1.029, 0.147], [10.363, 0.357, 9.157], [4.381, 9.855, 3.008], [10.471, 1.537, 1.535], [1.756, 7.967, 3.804], [10.092, 4.045, 4.367], [2.474, 8.518, 8.645], [7.081, 4.558, 0.721], [2.778, 4.282, 5.084], [8.125, 9.797, 7.136], [3.778, 6.639, 0.449], [4.63, 6.841, 4.648]], "O": [[1.548, 0.961, 5.829], [8.04, 3.491, 4.684], [0.957, 7.023, 7.968], [6.282, 9.341, 8.476], [7.514, 3.564, 9.66], [6.977, 5.159, 6.888], [2.638, 9.15, 2.181], [10.308, 7.571, 0.085], [3.586, 10.079, 9.555], [3.772, 3.519, 3.481], [6.145, 5.533, 4.079], [5.456, 2.783, 6.152], [0.888, 5.408, 1.646], [5.401, 7.944, 3.038], [5.324, 5.158, 0.041], [2.759, 4.915, 10.665], [10.046, 2.176, 10.253], [5.449, 7.815, 0.33], [8.32, 0.18, 9.088], [9.439, 9.319, 5.341], [10.396, 2.321, 5.437], [0.325, 7.233, 5.104], [9.615, 2.974, 2.786], [5.106, 7.427, 6.466], [0.279, 8.104, 2.361], [8.269, 1.31, 1.574], [2.866, 9.362, 7.02], [10.009, 10.359, 0.525], [6.858, 0.004, 6.07], [6.726, 6.649, 8.732], [6.608, 3.285, 2.105], [9.253, 4.625, 0.547], [9.383, 5.944, 6.234], [2.784, 3.069, 6.771], [4.704, 4.252, 8.393], [7.68, 7.709, 6.088], [7.695, 8.831, 0.159], [8.264, 8.168, 3.18], [10.11, 3.262, 7.862], [3.638, 2.351, 9.366], [7.648, 6.39, 1.358], [1.244, 9.594, 4.75], [3.888, 6.935, 8.857], [5.632, 0.693, 10.262], [8.751, 0.834, 4.199], [3.44, 6.024, 2.275], [0.906, 4.527, 6.095], [2.663, 6.274, 4.772], [1.216, 1.427, 8.483], [4.513, 5.097, 5.968], [6.101, 1.763, 3.889], [9.906, 0.216, 7.124], [9.41, 5.724, 8.846], [2.227, 7.906, 10.719], [4.724, 0.903, 7.367], [6.311, 10.015, 1.95], [4.174, 0.882, 2.038], [1.329, 4.016, 3.653], [9.437, 5.877, 3.584], [3.568, 8.621, 4.507], [4.125, 0.259, 4.746], [4.08, 3.065, 1.029], [0.369, 0.533, 3.114], [8.914, 8.096, 8.205], [1.478, 2.665, 1.283], [0.612, 9.245, 9.296], [1.627, 0.188, 0.479]], "Ta": [[9.072, 7.521, 4.835], [2.368, 4.193, 1.884], [5.146, 6.048, 7.73], [0.896, 9.115, 0.789], [10.395, 0.329, 4.879], [0.94, 2.429, 6.96], [6.895, 8.16, 1.887], [6.469, 4.217, 5.36], [9.325, 3.84, 9.477]]}}, "structure_relaxed_by_dft": {"cubic_cell_side_angstrom": 10.681, "positions_angstrom": {"Al": [[6.526, 8.105, 9.638], [5.527, 1.025, 5.572], [0.421, 6.136, 6.514], [4.254, 2.587, 7.644], [4.988, 2.479, 2.571], [10.245, 7.419, 9.022], [5.031, 10.583, 8.745], [2.696, 10.192, 5.534], [4.135, 3.915, 10.081], [7.85, 2.098, 3.222], [8.154, 6.45, 7.478]], "Hf": [[9.831, 6.238, 1.601], [7.43, 0.17, 0.22], [3.281, 1.12, 0.202], [10.364, 0.361, 9.157], [4.359, 9.821, 2.962], [10.43, 1.522, 1.537], [1.746, 7.889, 3.773], [10.065, 4.041, 4.385], [2.468, 8.494, 8.631], [7.05, 4.541, 0.697], [2.775, 4.244, 5.074], [8.115, 9.797, 7.148], [3.75, 6.634, 0.454], [4.617, 6.813, 4.612]], "O": [[1.587, 0.931, 5.789], [8.047, 3.472, 4.681], [0.97, 6.981, 7.95], [6.237, 9.335, 8.453], [7.451, 3.523, 9.598], [6.941, 5.105, 6.851], [2.59, 9.139, 2.144], [10.237, 7.528, 0.093], [3.522, 10.073, 9.572], [3.772, 3.506, 3.465], [6.144, 5.516, 4.064], [5.389, 2.764, 6.15], [0.862, 5.331, 1.613], [5.373, 7.908, 3.003], [5.305, 5.177, 0.026], [2.751, 4.908, 10.619], [10.033, 2.183, 10.226], [5.404, 7.821, 0.327], [8.314, 0.2, 9.038], [9.401, 9.278, 5.359], [10.361, 2.278, 5.386], [0.327, 7.181, 5.08], [9.621, 2.98, 2.774], [5.076, 7.414, 6.433], [0.241, 8.032, 2.376], [8.236, 1.355, 1.555], [2.865, 9.302, 6.99], [9.875, 10.297, 0.553], [6.872, 0.047, 6.053], [6.709, 6.631, 8.692], [6.599, 3.296, 2.111], [9.19, 4.589, 0.532], [9.356, 5.895, 6.207], [2.761, 3.061, 6.768], [4.673, 4.24, 8.348], [7.615, 7.62, 6.035], [7.662, 8.792, 0.139], [8.247, 8.158, 3.16], [10.047, 3.195, 7.809], [3.614, 2.359, 9.344], [7.605, 6.368, 1.347], [1.232, 9.524, 4.722], [3.887, 6.931, 8.836], [5.625, 0.736, 10.236], [8.743, 0.797, 4.119], [3.396, 6.019, 2.295], [0.896, 4.49, 6.056], [2.649, 6.241, 4.778], [1.266, 1.412, 8.478], [4.503, 5.074, 5.929], [6.095, 1.819, 3.914], [9.929, 0.243, 7.106], [9.368, 5.695, 8.802], [2.187, 7.859, 0.003], [4.681, 0.881, 7.353], [6.291, 10.01, 1.946], [4.133, 0.907, 2.037], [1.344, 3.992, 3.625], [9.386, 5.839, 3.564], [3.547, 8.589, 4.464], [4.132, 0.246, 4.711], [4.104, 3.096, 1.03], [0.443, 0.527, 3.086], [8.875, 8.062, 8.138], [1.605, 2.558, 1.227], [0.572, 9.171, 9.26], [1.473, 0.202, 0.401]], "Ta": [[9.034, 7.483, 4.817], [2.378, 4.169, 1.88], [5.134, 6.025, 7.689], [0.837, 9.057, 0.798], [10.38, 0.302, 4.842], [0.934, 2.365, 6.928], [6.881, 8.149, 1.868], [6.428, 4.152, 5.309], [9.267, 3.809, 9.413]]}}, "run_times": ["melt and quench on the learned potential PET-MAD-S 1.6 (with VASP's single points, to correct its pressure), 6 runs (100 to 103 atoms): 6,403 to 7,068 s each on 4 vCPUs (AMD EPYC).", "r²SCAN+rVV10 relaxation in VASP, 6 runs (100 to 103 atoms): 319 to 716 s each on 16 vCPUs (AMD EPYC, Intel Xeon).", "r²SCAN response to a field in VASP, 4 runs (100 to 103 atoms): 812 to 1,871 s each on 16 vCPUs (AMD EPYC, Intel Xeon).", "r²SCAN+rVV10 force constants in VASP, 4 runs (100 to 103 atoms): 735 to 904 s each on 16 vCPUs (AMD EPYC).", "r²SCAN+rVV10 elastic constants in VASP, 5 runs (100 to 103 atoms): 893 to 1,681 s each on 16 vCPUs (AMD EPYC).", "HSE06 levels in VASP, 4 runs (100 to 103 atoms): 179 to 227 s each on 16 vCPUs (AMD EPYC, Intel Xeon).", "r²SCAN optical spectrum in VASP, 4 runs (100 to 103 atoms): 472 to 855 s each on 16 vCPUs (AMD EPYC, Intel Xeon).", "r²SCAN+rVV10 elastic constants in VASP, with no result: 993 s on 16 vCPUs (AMD EPYC)."]}